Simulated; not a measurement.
{"formula": "BaZn2(BO3)2", "space_group": "P-1", "property": "band gap under pressure", "method": {"name": "r²SCAN, from cells of slightly less and more volume with the shape and atoms relaxed, at 0 K", "program": "dft", "known_error": "In our tests of r²SCAN on nine mostly stiff crystals without moments, the gap's dE/d ln V was on average 1.0 eV from the measured one and its dE/dP 7 meV per GPa, though a soft crystal's error per GPa can be many times that."}, "notes": ["The remaining notes are on the crystal's structure and ground state.", "The gap in r²SCAN is typically 20 to 30% too narrow, by our tests."], "caution": "The crystal's structure or ground state is in some doubt; see the notes after the results.", "values": {"gap_slope_with_pressure_meV_per_GPa": 56.6, "gap_slope_with_log_volume_eV": -3.71, "least_direct_gap_slope_with_log_volume_eV": -2.97, "hydrostatic_bulk_modulus_GPa": 65.4}, "structure": {"cell": {"a": 4.964, "b": 5.14, "c": 6.901, "alpha": 86.95, "beta": 72.48, "gamma": 62.17}, "sites": [["Ba", "1a", 0, 0, 0], ["Zn", "2i", 0.439, 0.3073, 0.6414], ["B", "2i", 0.2578, 0.3154, 0.279], ["O", "2i", 0.0186, 0.5497, 0.2283], ["O", "2i", 0.3105, 0.032, 0.2489], ["O", "2i", 0.4819, 0.3506, 0.3439]], "relaxed_in": "r²SCAN", "starting_structure": "a calculated one from the Alexandria database"}, "ground_state": {"method": "r²SCAN", "program": "dft", "energy_above_hull_meV_per_atom": 38, "band_gap_eV": 3.73, "magnetic_order": "none"}, "notes_on_the_results": {"notes": ["With 2% less and more volume (steps of 0.02 in ln V), and the shape and atoms relaxed, the pressure changes by +1.35 and −1.26 GPa, which is a bulk modulus of 65.4 GPa. Each 1% of volume changes a by 0.20%, b by 0.12% and c by 0.44%, and the angles too.", "The r²SCAN gap changes by +74 meV when squeezed and by −75 meV when stretched, so dE/d ln V is −3.71 eV and dE/dP is 56.6 meV per GPa.", "The least direct gap changes by +56 meV when squeezed and by −63 meV when stretched, so its dE/d ln V is −2.97 eV and its dE/dP is 45.4 meV per GPa.", "The remaining notes are on the crystal's structure and ground state.", "Another structure of this formula, a measured one (COD 1511004) in space group P2_12_12_1, lies 33 meV per atom below the crystal."]}, "run_times": {"this_property": ["r²SCAN relaxation in a fixed cell, 11 runs (11 atoms, 280 k-points): from 12 s (7 steps) to 25 s (6 steps) on 16 vCPUs (AMD EPYC), summing to 3.4 min.", "r²SCAN single point with band energies, 3 runs (11 atoms, 75 k-points, bands at 115 k-points): 9 to 10 s each on 16 vCPUs (AMD EPYC), summing to 28 s.", "Together these used 62 vCPU-minutes."]}}